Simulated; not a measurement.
{"formula": "Hf3Ir2Sn3", "space_group": "P-62m", "property": "electric field gradients and quadrupole couplings", "method": {"name": "r²SCAN", "program": "dft", "known_error": "These runs use's own PAW data, which differ from the ground state's."}, "notes": ["The gradients are for atoms at rest. Vzz is the tensor's principal value of largest size. A coupling is the size of eQVzz/h, for the isotope's tabulated quadrupole moment Q (Stone, IAEA, INDC(NDS)-0833, 2021).", "Spin–orbit coupling is left out, which can move the gradients at and beside Hf, Ir and Sn. In our tests it moved some heavy elements' by next to nothing, and Bi's in Bi₂Se₃ by over half."], "caution": "Some of these results are doubtful; see the notes after them.", "structure": {"cell": {"a": 7.6, "c": 3.168}, "sites": [["Hf", "3f", 0.3919, 0, 0], ["Ir", "2d", "1/3", "2/3", 0.5], ["Sn", "3g", 0.7478, 0, 0.5]], "relaxed_in": "r²SCAN", "starting_structure": "a calculated one from the Alexandria database"}, "values": {"sites": {"Hf": {"Vzz_1e21_V_per_m2": 26.1, "asymmetry": 0.2, "isotope": "177Hf", "quadrupole_coupling_size_MHz": 2123, "highest_NQR_line_MHz": 453}, "Ir": {"Vzz_1e21_V_per_m2": 12.3, "asymmetry": 0.0, "Vzz_axis": "along c", "isotope": "191Ir", "quadrupole_coupling_size_MHz": 243, "highest_NQR_line_MHz": 121}, "Sn": {"Vzz_1e21_V_per_m2": -10.5, "asymmetry": 0.01}}}, "ground_state": {"method": "r²SCAN", "program": "dft", "energy_above_hull_meV_per_atom": 77, "magnetic_order": "none"}, "notes_on_the_results": {"notes": ["By Löwdin's projections in the DFT code, Ir's d orbitals hold 8.02 electrons, and dxy + dx²−y² − (dxz + dyz)/2 − dz² is +0.07, with z along the axis of Vzz. These counts move charge from anions to cations, so they compare only between sites with like neighbours, and to about 0.03 electron. A positive imbalance makes Vzz more positive, but uneven p orbitals, which aren't counted, often outweigh it.", "The gradient at Ir is less sure than the known error says.", "At Hf and Sn, a coarser mesh of k-points may change the gradient by up to a quarter, or by 0.04 × 10²¹ V/m² where it is small."]}, "run_times": {"this_property": ["r²SCAN single point with electric field gradients (8 atoms, 3,146 k-points): 52 s on 4 vCPUs (Intel Xeon).", "r²SCAN single point with electric field gradients on a coarser k-mesh as a check (8 atoms, 1,620 k-points): 53 s on 4 vCPUs (Intel Xeon).", "r²SCAN single point (8 atoms, 784 k-points): 39 s on 4 vCPUs (AMD EPYC).", "Together these used 9.6 vCPU-minutes."]}}